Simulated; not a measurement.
{"formula": "Y2Pd2O7", "space_group": "Fd-3m", "property": "band gap under pressure", "method": {"name": "r²SCAN, from cells of slightly less and more volume with the shape and atoms relaxed, at 0 K", "program": "dft", "known_error": "In our tests of r²SCAN on nine mostly stiff crystals without moments, the gap's dE/d ln V was on average 1.0 eV from the measured one and its dE/dP 7 meV per GPa, though a soft crystal's error per GPa can be many times that."}, "notes": ["The remaining notes are on the crystal's structure and ground state.", "In our tests on compounds of Rh, Ir, Pd, Pt or Au with oxygen or a halogen, the gap in r²SCAN was typically 30 to 50% narrower than HSE06's, which may itself be too wide."], "structure": {"origin_choice": 2, "cell": {"a": 10.141}, "sites": [["Y", "16c", 0, 0, 0], ["Pd", "16d", 0.5, 0.5, 0.5], ["O", "8a", 0.125, 0.125, 0.125], ["O", "48f", 0.4118, 0.125, 0.125]], "relaxed_in": "r²SCAN", "starting_structure": "a calculated one from the Alexandria database"}, "values": {"gap_slope_with_pressure_meV_per_GPa": 11.4, "gap_slope_with_log_volume_eV": -2.28, "least_direct_gap_slope_with_log_volume_eV": -2.93, "hydrostatic_bulk_modulus_GPa": 200}, "ground_state": {"method": "r²SCAN", "program": "dft", "energy_above_hull_meV_per_atom": 0, "band_gap_eV": 1.33, "magnetic_order": "none"}, "notes_on_the_results": {"notes": ["With 2% less and more volume (steps of 0.02 in ln V), and the shape and atoms relaxed, the pressure changes by +4.18 and −3.82 GPa, which is a bulk modulus of 200 GPa.", "The r²SCAN gap changes by +46 meV when squeezed and by −45 meV when stretched, so dE/d ln V is −2.28 eV and dE/dP is 11.4 meV per GPa.", "The least direct gap changes by +59 meV when squeezed and by −58 meV when stretched, so its dE/d ln V is −2.93 eV and its dE/dP is 14.7 meV per GPa."]}, "run_times": {"this_property": ["r²SCAN relaxation in a fixed cell, 3 runs (22 atoms, 6×6×6 k-mesh): from 7 s (1 step) to 12 s (3 steps) on 16 vCPUs (AMD EPYC), summing to 29 s.", "r²SCAN single point with band energies, 3 runs (22 atoms, 4×4×4 k-mesh, bands at 9 k-points): 12 s each on 4 vCPUs (AMD EPYC), summing to 36 s.", "Together these used 10 vCPU-minutes."]}}